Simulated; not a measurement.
{"formula": "Ca2Ni2Sn3", "space_group": "C2/m", "property": "orbital make-up of the electronic states", "method": {"name": "r²SCAN, with Löwdin's projections of the states", "program": "our DFT code", "known_error": "In our tests on 61 crystals, our DFT code and VASP agreed within 0.05 eV on a centre and 1 point on a share nine times in ten, but another choice of orbitals often changes a share by 10 to 60% of itself, and typically moves a centre by 0.1 eV, or by 0.3 for an early metal's d and 0.7 for a metal's p."}, "notes": ["Our DFT code projects the states on free atoms' orbitals, made orthogonal by Löwdin's method, and our own script averages over energy, so counts and shares are approximate.", "A shell's centre is the mean energy of the middle 80% of its filled states, over all its element's atoms, and its marks are the means around their 10% and 90% points. Its count includes its share of the bonds, so a formally empty shell has one too.", "Energies are from the Fermi level, and states are counted down to −12 eV, or −17 for Sn 5s and Sn 5p. A shell may have gaps between its marks, so its centre is a mean and needn't be a level. Weight in a distant band can pull a mark far out, and the centre too.", "Densities of states are of both spins, and are converged to about 5%, except beside narrow peaks and in dips. Those at the Fermi level are averaged over about 0.1 eV, so beside a steep edge they take in its tail.", "The rest of the states lies in shells that aren't named, such as most elements' outer s, or in no orbital, as between the atoms. Most metals' empty p shells aren't projected on, so their neighbours' counts and shares take in part of that weight.", "The empty d shell of Ca is projected on for the shares, and not for the counts.", "The d shell of Ca is wide enough to take in part of the neighbours' states, so its weight at the Fermi level can be too high.", "These states are calculated without spin–orbit coupling, which would split Sn 5p."], "values": {"filled_shells": {"Ni 3d": {"electrons_per_atom": 9.0, "centre_eV": -1.82, "lower_mark_eV": -2.9, "upper_mark_eV": -1.0}, "Sn 5s": {"electrons_per_atom": 1.5, "centre_eV": -7.68, "lower_mark_eV": -10.1, "upper_mark_eV": -2.9}, "Sn 5p": {"electrons_per_atom": 3.2, "centre_eV": -3.11, "lower_mark_eV": -6.7, "upper_mark_eV": -0.7}}, "states_at_the_fermi_level_per_eV_per_atom": 0.46, "mean_states_per_eV_per_atom_in_ranges_from_the_fermi_level": {"−1.5 to 0 eV": 0.75, "−0.3 to 0 eV": 0.51, "0 to 0.3 eV": 0.41, "0 to 1.5 eV": 0.45}, "shares_at_the_fermi_level_percent": {"Sn 5p": 32, "Ni 3d": 27, "Ca 3d": 26, "Sn 5s": 4, "the rest": 12}, "states_at_the_fermi_level_per_eV_per_atom_of_its_element": {"Ca 3d": 0.41, "Ni 3d": 0.43, "Sn 5s": 0.04, "Sn 5p": 0.34}}, "structure": {"cell": {"a": 10.947, "b": 4.174, "c": 7.412, "beta": 117.49}, "sites": [["Ca", "4i", 0.3542, 0, 0.211], ["Ni", "4i", 0.3699, 0, 0.7762], ["Sn", "2a", 0, 0, 0], ["Sn", "4i", 0.1313, 0, 0.4549]], "relaxed_in": "r²SCAN", "starting_structure": "a calculated one from the Alexandria database"}, "ground_state": {"method": "r²SCAN", "program": "our DFT code", "energy_above_hull_meV_per_atom": 94, "magnetic_order": "none"}, "notes_on_the_results": {"notes": ["Within 1.5 eV of the Fermi level the density of states, per eV and atom and averaged over about 0.1 eV, is highest (2.30) at the lower end of that range. Within 1.5 eV of the Fermi level it is lowest (0.38) at +0.30 eV."]}, "run_times": {"this_property": ["Our DFT code, r²SCAN single point with density of states, 2 runs (7 atoms, 10×10×10 k-mesh, 18×18×18 k-mesh for the density of states): 58 to 75 s each on 16 vCPUs (AMD EPYC).", "Of these, the runs added for the analysis of the shells (methods run: r²SCAN) used 20 vCPU-minutes.", "Of these, the runs added for the analysis of the Fermi level (methods run: r²SCAN) used 15 vCPU-minutes.", "A calculation may also rest on runs that weren't added for it."]}}